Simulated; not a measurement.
{"formula": "TaCo3Ga2", "space_group": "P-3m1", "property": "plasma frequency and Fermi velocity", "method": {"name": "r²SCAN", "program": "The DFT code and BoltzTraP2 26.3.1", "known_error": "In our tests on 28 metals, its plasma frequencies missed the measured ones by 13% in the median and were mostly too high, most of all in the magnets Fe and FeSn, at 1.7 and 2.6 times the measured."}, "notes": ["BoltzTraP2 interpolated the bands from 306 irreducible k-points. The sums over the Fermi surface are at 300 K, without spin–orbit coupling. The plasma frequency is Drude's, unscreened. All electrons are taken to have one mean free path λ, which isn't calculated. Correlations that make electrons heavier are left out.", "These are the figures of the magnetic order that is given, and can change much with that order.", "The remaining notes are on the crystal's structure and ground state.", "r²SCAN puts the magnetic metals Cr, Fe and Co too low in energy beside many of their compounds, so one that has been made can seem unstable, most of all where that element is among its competing phases.", "r²SCAN can give a metal moments that are too large, or that the real one lacks, and can choose the wrong order."], "structure": {"cell": {"a": 4.126, "c": 5.093}, "sites": [["Ta", "1a", 0, 0, 0], ["Co", "1b", 0, 0, 0.5], ["Co", "2d", "1/3", "2/3", 0.1654], ["Ga", "2d", "1/3", "2/3", 0.6655]], "relaxed_in": "r²SCAN", "starting_structure": "a calculated one from the Alexandria database"}, "values": {"plasma_frequency_eV": 2.11, "rms_fermi_velocity_1e5_m_per_s": 3.1, "resistivity_times_mean_free_path_1e-16_ohm_m2": 40.5, "lowest_plasma_frequency_eV": 2.01, "highest_plasma_frequency_eV": 2.31, "resistivity_times_mean_free_path_along_best_axis_1e-16_ohm_m2": 39.7, "resistivity_times_mean_free_path_along_worst_axis_1e-16_ohm_m2": 40.9, "spin_polarisation_of_current_percent": 88}, "ground_state": {"method": "r²SCAN", "program": "dft", "energy_above_hull_meV_per_atom": 34, "magnetic_order": "ferromagnetic"}, "notes_on_the_results": {"notes": ["The plasma frequency is 2.01 eV in the ab plane and 2.31 along c, with a root mean square of 2.11.", "The resistivity times λ is 40.9 × 10⁻¹⁶ Ω m² in the ab plane and 39.7 along c, with a harmonic mean of 40.5.", "The mean plasma frequency is 2.05 eV for the majority spin and 0.51 eV for the minority spin, which add in squares. In these sums the two spins have 0.16 and 0.06 states per eV and atom, with root-mean-square velocities of 3.53 and 1.43 × 10⁵ m/s. With one relaxation time, the current's spin polarisation is 88%, in favour of the majority spin."]}, "run_times": {"this_property": ["r²SCAN single point with band energies, 3 runs (6 atoms, 1,152 k-points, spin-polarised): from 10 s (bands at 101 k-points) to 18 s (bands at 306 k-points) on 16 vCPUs (AMD EPYC), summing to 42 s.", "BoltzTraP2, band interpolation and Boltzmann transport, 2 runs (6 atoms, 7 bands): 5 s (101 irreducible k-points) and 6 s (306 irreducible k-points) on 4 vCPUs (Intel Xeon).", "Together these used 12 vCPU-minutes."]}}